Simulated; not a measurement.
{"formula": "TlYSe2", "space_group": "R-3m", "property": "dielectric response", "method": {"name": "r²SCAN perturbation theory for the field, and r²SCAN+rVV10 finite displacements for the vibrations, at 0 K", "program": "dft", "known_error": "In our tests against measurements, in r²SCAN, electronic permittivities of main-group and closed-shell compounds were typically 4% too high (65 crystals), and static ones from 20 to 40 were 16% off (20, mostly measured at room temperature)."}, "notes": ["In our tests on crystals that have gaps under 1.5 eV and no Pb or Bi, the electronic permittivity was up to 40% off.", "The indices and the reflectance, at normal incidence, hold well below the gap and above the vibrations, and the polarisability is by Clausius and Mossotti's relation. A single permittivity is a mean over directions, and the single index and the reflectance follow from the mean electronic permittivity. The principal indices are listed lowest first, and the birefringence is their spread.", "Tensors have x along a and y in the plane of a and b, and a Born tensor is that of the atom at its site's listed position, with a row for each direction of the field.", "The listed frequencies are harmonic, at Γ and transverse, with each degenerate set given once. Stability away from Γ wasn't calculated.", "The values leave out spin–orbit coupling.", "The remaining notes are on the crystal's structure and ground state.", "The gap in r²SCAN+rVV10 is typically 20 to 30% too narrow, by our tests."], "values": {"static_permittivity": 20.3, "electronic_permittivity": 7.36, "ionic_permittivity": 12.9, "refractive_index": 2.71, "principal_refractive_indices": [2.667, 2.667, 2.801], "birefringence": 0.134, "reflectance_below_the_gap": 0.213, "electronic_polarisability_Å3_per_formula_unit": 18.5, "static_permittivity_tensor": [[18.3, 0, 0], [0, 18.3, 0], [0, 0, 24.2]], "electronic_permittivity_tensor": [[7.11, 0, 0], [0, 7.11, 0], [0, 0, 7.85]], "born_charges_e": [{"site": "Tl", "mean": 2.18, "tensor": [[1.69, 0, 0], [0, 1.69, 0], [0, 0, 3.17]]}, {"site": "Y", "mean": 3.67, "tensor": [[4.12, 0, 0], [0, 4.12, 0], [0, 0, 2.75]]}, {"site": "Se", "mean": -2.93, "tensor": [[-2.91, 0, 0], [0, -2.91, 0], [0, 0, -2.96]]}], "infrared_active_frequencies_cm-1": [47, 69, 150, 201], "permittivity_that_each_adds": [2.32, 4.76, 5.15, 0.71], "other_optical_frequencies_cm-1": [130, 165], "highest_polar_longitudinal_frequency_cm-1": 232}, "structure": {"cell": {"a": 4.141, "c": 23.077}, "sites": [["Tl", "3a", 0, 0, 0], ["Y", "3b", 0, 0, 0.5], ["Se", "6c", 0, 0, 0.2354]], "relaxed_in": "r²SCAN+rVV10", "starting_structure": "a calculated one from the Materials Project"}, "ground_state": {"method": "r²SCAN+rVV10", "program": "dft", "energy_above_hull_meV_per_atom": 0, "magnetic_order": "none"}, "notes_on_the_results": {"notes": ["Of the 12.9 that the ions add to the mean permittivity, 5.15 comes from the vibration at 150 cm⁻¹ (kinetic energy 61% Y and 39% Se), 4.76 from that at 69 cm⁻¹ (53% Tl and 42% Se) and 2.32 from that at 47 cm⁻¹ (55% Tl, 26% Se and 19% Y). The polar vibrations' mean frequency, weighted by what each adds and taken over inverse squares, is 75 cm⁻¹.", "The lowest optical vibration's kinetic energy is 55% Tl, 26% Se and 19% Y, and the highest one's 75% Y and 23% Se.", "The structure's symmetry forbids piezoelectricity."]}, "run_times": {"this_property": ["r²SCAN+rVV10 finite-difference Γ-point phonons with their ground state (4 atoms, 196 k-points): 13 s on 16 vCPUs (AMD EPYC).", "r²SCAN DFPT permittivity and Born charges with their ground state (4 atoms, 196 k-points, further k-points of its own for the field's response): 28 s on 4 vCPUs (Intel Xeon Platinum 8488C).", "Together these used 5.3 vCPU-minutes."]}}